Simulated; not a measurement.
{"step": "CH3CH2I* → C2H5* + I*", "covered_by": "Me-amd*, 4 in the cell, or 2.5 a nm²", "abbreviations": {"Me-amd": "N,N'-dimethylacetamidinate, C4H9N2"}, "face": "Ir(111)", "about": "Part of a network of reactions for the thermal atomic layer deposition of Ir on itself. The slab was cut from the crystal at rev-vdW-DF2's lattice (a = 3.859 Å), and is 11.1 Å thick, with its lowest 67% of atoms held. In rev-vdW-DF2's tests of this slab with Cl, CO and an adatom, a finer k-mesh than the energies' moved an energy of adsorption by up to 0.02 eV (1.0%), a wider cell (where the site was the same) by 0.05 eV (2.3%), and more held layers by 0.06 eV (2.9%), where the percentages are of those energies' mean size.", "method": "Plane-wave PAW DFT in our DFT code. rev-vdW-DF2 made the structures and vibrations, from starts that learned potentials proposed, and r²SCAN+rVV10, optB88-vdW and RPBE are single points on those structures. optB88-vdW is close kin to rev-vdW-DF2, so their agreement shows little. RPBE has no dispersion, so it binds large fragments too weakly, to the slab and to each other. A star marks what is adsorbed. Energies are electronic, with no zero-point energy unless they say so. PET-MAD ran with D3 dispersion. The slab is Ir150, with its lowest 100 atoms held, in a cell of 1.61 nm² by 30 Å, with a dipole correction. Its k-mesh is 2×2 shifted for structures and 3×3 shifted for energies, which are extrapolated from a Gaussian smearing of 0.2 eV. Each energy had a search for lower electronic states. rev-vdW-DF2's also tested for a magnet, and the other methods have spin only where it found one. In a bond or a structure the slab's atoms are marked (s) and the layer's (l), and z is from the slab's highest atom under the layer alone. Atoms count as bonded within 1.22 times the sum of their covalent radii plus 0.1 Å, and hollows of different stacking aren't told apart. Wavenumbers are with the slab held still, so by the reduced mass the stretch of a bond to one of its atoms is too low, by up to about half where that atom is much the lighter. The layer is held still too, so the stretch of a heavy atom's bond to one of its light atoms can be several times too low. The layer's copies are spectators, and whatever the equation names is added to them. Every structure has that same count, which stay whole on the slab but are arranged anew, and its energy is taken against the layer alone, as its own search arranged it, which needn't be the lowest way. What is added can squeeze the spectators into the rest of a small cell, which can cost more than on a wide face at this coverage. Only a metal atom that is added, bare or in a complex, may bond to spectators, and not if one of its ligands is their like. Any other bond to one counts as another species, and so as another step. Whether such a layer would form, or last at a process's temperature, isn't tested here. Each reactant and product is at its lowest found, in a cell of its own with the whole layer.", "the_layer_alone_in_rev-vdW-DF2": {"copies_by_their_bonds": {"N to 1 Ir (×2)": 4}}, "search": "The learned potential PET-MAD began 18 scans and 40 guesses with the bonds half made, tried tops in 112 further arrangements of the spectators, and refined the lowest. DFT tried 3 of its lowest paths, and a lower one may exist. Moves between sites, of the spectators too, are taken to be faster than the step.", "known_errors": ["Against 15 barriers of small molecules on Ru, Rh, Ir and NiAl, derived from measurements (three are those of functionals that match molecular beams, one of them RPBE), the mean absolute error was 0.41 eV (46% of the mean size) in rev-vdW-DF2, 0.50 (55%) in r²SCAN+rVV10, 0.35 (39%) in optB88-vdW and 0.16 (18%) in RPBE. On average rev-vdW-DF2 put the 7 from the gas 0.56 eV (77%) too low, the 5 splittings on the surface 0.29 eV (31%) too low and the 3 recombinations 0.28 eV (22%) too high. In rev-vdW-DF2, 29 differences between them of over 0.2 eV (0.87 on average) were 58% off, and 86% had the right sign. So rev-vdW-DF2 missed our pass mark (0.2 eV and 25%, with differences under 50% off and 85% right in sign). RPBE met it. Trends between faces are barely tested. No measured case had a halogen, a precursor or a large ligand, or was on Mo or a silicide.", "That check is of clean faces. Among spectators only two values were checked, water's binding among O on Ru and CO's barrier to burning among O on Rh (with 0.44 of a layer, against the measured 0.5), and the mean absolute error was 0.18 eV (20% of the mean size) in rev-vdW-DF2, 0.33 (37%) in r²SCAN+rVV10, 0.18 (21%) in optB88-vdW and 0.27 (30%) in RPBE. These are too few for a pass.", "A lower arrangement may exist. A fragment that is no step's reactant has seldom had such a start.", "Of 161 random states and tops on covered faces, a search twice as long from another seed found one lower by over 0.1 eV for 29 (18%), by 1.12 eV at most, and only a higher one for 25. It found one for 1 of the 2 that had none.", "In 14 random cases with no spin in the narrower cells, VASP's r²SCAN+rVV10 gave the saddles' heights over their two ends within 0.008 eV of this program's on average (1.0% of their mean size), and 0.04 eV at worst."], "outcome": "The top is a saddle that was converged on DFT's forces, with a negative curvature along its mode. DFT relaxations from its two sides gave the structures before and after it. Those could stop at 0.05 eV/Å, so either may be a shelf and no true minimum.", "top_above_the_reactants_eV": {"covered": {"rev-vdW-DF2": 0.53, "r²SCAN+rVV10": 0.51, "optB88-vdW": 0.56, "RPBE": 0.8, "range": "0.29 eV, 48% of their mean size (0.05 eV without RPBE)"}, "clean": {"rev-vdW-DF2": 0.21, "r²SCAN+rVV10": 0.22, "optB88-vdW": 0.23, "RPBE": 0.28}}, "top_above_the_free_molecule_eV": {"covered": {"rev-vdW-DF2": -0.33, "r²SCAN+rVV10": -0.55, "optB88-vdW": -0.36, "RPBE": 1.44, "range": "1.99 eV, 297% of their mean size (0.22 eV without RPBE)", "signs": "differ, but only by RPBE's"}, "clean": {"rev-vdW-DF2": -0.96, "r²SCAN+rVV10": -1.19, "optB88-vdW": -0.9, "RPBE": 0.13}}, "top_above_the_products_eV": {"covered": {"rev-vdW-DF2": 1.93, "r²SCAN+rVV10": 2.08, "optB88-vdW": 1.97, "RPBE": 2.0, "range": "0.15 eV, 8% of their mean size (0.15 eV without RPBE)"}, "clean": {"rev-vdW-DF2": 1.49, "r²SCAN+rVV10": 1.67, "optB88-vdW": 1.49, "RPBE": 1.35}}, "reaction_energy_eV": {"covered": {"rev-vdW-DF2": -1.4, "r²SCAN+rVV10": -1.57, "optB88-vdW": -1.41, "RPBE": -1.2, "range": "0.37 eV, 27% of their mean size (0.17 eV without RPBE)", "signs": "agree"}, "clean": {"rev-vdW-DF2": -1.28, "r²SCAN+rVV10": -1.45, "optB88-vdW": -1.26, "RPBE": -1.07}}, "rise_of_the_top_from_the_clean_face_eV": {"rev-vdW-DF2": 0.63, "r²SCAN+rVV10": 0.65, "optB88-vdW": 0.55, "RPBE": 1.31, "range": "0.76 eV, 97% of their mean size (0.10 eV without RPBE)", "signs": "agree"}, "rates": {"about": "By transition-state theory, at kT/h over the highest in free energy of the top and the two sides, with no tunnelling, diffusion or count of equivalent paths. Where two fragments meet, a constant is per site, and is to be multiplied by both coverages. The adsorbate's atoms vibrate harmonically on a rigid slab, with imaginary modes and those under 50 cm⁻¹ raised to that, which understates the entropy of what is loosely bound. They leave out the layer's own vibrations and the entropy of its arrangements.", "°C": [200, 300, 400], "forward": {"rev-vdW-DF2_zero_point_change_to_the_top_eV": -0.06, "rev-vdW-DF2_prefactor_over_the_top_at_300_°C_per_s": "3.4e+12", "log10_rate_constant_per_s": {"rev-vdW-DF2": [7.5, 8.4, 9.1], "r²SCAN+rVV10": [7.7, 8.6, 9.2], "optB88-vdW": [7.2, 8.2, 8.9], "RPBE": [4.6, 6.1, 7.1], "range": [3.1, 2.5, 2.1], "range_without_RPBE": [0.5, 0.4, 0.3]}}, "backward": {"rev-vdW-DF2_zero_point_change_to_the_top_eV": -0.06, "rev-vdW-DF2_prefactor_over_the_top_at_300_°C_per_s": "3.7e+12", "log10_rate_constant_per_s": {"rev-vdW-DF2": [-7.4, -3.9, -1.4], "r²SCAN+rVV10": [-9.1, -5.2, -2.5], "optB88-vdW": [-7.9, -4.3, -1.7], "RPBE": [-8.2, -4.5, -1.9], "range": [1.7, 1.3, 1.1], "range_without_RPBE": [1.7, 1.3, 1.1]}}, "from_the_gas": {"about": "Of an ideal gas that is trapped at every collision, and then either leaves or takes this step, on 15 sites a nm². It assumes a free way to where the path begins, which may be a ready hole in the layer, so the real chance may be orders of magnitude lower.", "collisions_per_site_and_s_at_10_Pa": [6500.0, 5900.0, 5400.0], "log10_chance_per_collision_if_the_way_in_is_free": {"rev-vdW-DF2": [-0.7, -1.1, -1.4], "r²SCAN+rVV10": [0.0, -0.1, -0.2], "optB88-vdW": [-0.4, -0.9, -1.2], "RPBE": [-19.3, -16.6, -14.6], "range": [19.3, 16.5, 14.4], "range_without_RPBE": [0.7, 1.0, 1.2]}}}, "in_rev-vdW-DF2": {"apart": {"CH3CH2I*": "I to 3 Ir", "C2H5*": "C to 1 Ir", "I*": "I to 3 Ir"}, "along_the_path": {"before": {"eV_against_the_top_on_the_structures_mesh": -0.53, "parting_C5–I8_Å": 2.29, "bonded": "I to 3 Ir"}, "top": {"eV_against_the_top_on_the_structures_mesh": 0.0, "parting_C5–I8_Å": 2.88, "bonded": "I to 3 Ir"}, "after": {"eV_against_the_top_on_the_structures_mesh": -1.24, "parting_C5–I8_Å": 3.34, "bonded": "C to 1 Ir; I to 3 Ir"}}, "at_the_top": {"bonds_to_the_slab_Å": {"I8–Ir(s)": [2.69, 2.72, 2.75]}, "own_bonds_Å": {"C1–H2": 1.11, "C1–H3": 1.11, "C1–H4": 1.1, "C1–C5": 1.49, "C5–H6": 1.09, "C5–H7": 1.09}, "bader_charge_e": -0.01, "bader_charges_e": {"C1": 0.03, "H2": 0.03, "H3": -0.02, "H4": -0.02, "C5": -0.15, "H6": -0.01, "H7": 0.06, "I8": 0.07}, "work_function_eV": {"the_layer_alone": 3.1, "with_it": 3.05}, "wavenumbers_cm-1": "247i 78 85 94 125 137 159 207 245 418 714 787 947 1050 1152 1333 1396 1402 1412 2827 2856 2961 3043 3147", "to_the_nearest_spectators_Å": ["H7–C(l) 2.25", "I8–H(l) 2.96", "I8–N(l) 3.34"], "structure_Å": "C1 0.00 0.00 3.40; H2 -0.69 -0.14 2.55; H3 -0.23 -0.81 4.13; H4 -0.26 0.95 3.89; C5 1.41 -0.05 2.96; H6 2.19 0.40 3.58; H7 1.75 -0.92 2.39; I8 1.56 2.69 2.09; Ir(s) 0.15 1.92 -0.12; Ir(s) 1.53 4.35 -0.10; Ir(s) 2.91 1.94 -0.12; C(l) 1.53 -3.13 2.68; H(l) 2.73 5.12 3.30; N(l) -1.41 4.21 2.05"}}, "notes": ["Some of the clean face's values are from a cell of another width.", "In RPBE the reactant lies above the free molecule at this structure, so barriers and rates from that state mean little there."], "doubts": ["The barrier to getting through the layer from the gas has no estimate here, and may be what limits this step."], "run_times": ["a search for a fragment's layers with the learned potential PET-MAD (270 atoms): 10,262 s on 16 vCPUs (AMD EPYC).", "anneals by molecular dynamics, and relaxations with a learned potential, and not DFT (210 atoms): 48 s on one shared H100.", "relaxations with a learned potential, and not DFT (210 atoms): 1 s on one shared H100.", "rev-vdW-DF2 relaxation of a slab in our DFT code, 4 runs (210 atoms): 426 to 557 s each on 16 vCPUs (AMD EPYC).", "rev-vdW-DF2 single point on a slab in our DFT code, with a search for lower electronic states (210 atoms): 1,086 s on 32 vCPUs (Intel Xeon).", "a search for a fragment's poses with the learned potential PET-MAD (158 atoms): 838 s on 16 vCPUs (AMD EPYC).", "a search for a step's saddles with the learned potential PET-MAD, 2 runs (158 to 218 atoms): 3,293 to 5,782 s each on 16 vCPUs (Intel Xeon).", "a search for a fragment's poses among spectators with the learned potential PET-MAD (218 atoms): 1,077 s on 16 vCPUs (AMD EPYC).", "rev-vdW-DF2 search for a saddle and its ends in our DFT code, with the learned potential PET-MAD choosing the steps (218 atoms): 3,959 s on 16 vCPUs (Intel Xeon).", "r²SCAN+rVV10 single point on a slab in our DFT code, with a search for lower electronic states, 2 runs (210 to 218 atoms): 563 to 612 s each on 32 vCPUs (Intel Xeon).", "optB88-vdW single point on a slab in our DFT code, with a search for lower electronic states, 2 runs (210 to 218 atoms): 140 to 194 s each on 32 vCPUs (AMD EPYC, Intel Xeon).", "RPBE single point on a slab in our DFT code, with a search for lower electronic states, 2 runs (210 to 218 atoms): 217 to 218 s each on 32 vCPUs (Intel Xeon).", "rev-vdW-DF2 single point on a slab in our DFT code, with a search for lower electronic states (210 atoms): 254 s on 16 vCPUs (Intel Xeon).", "a run of our DFT code that needed more memory (218 atoms): 558 s on 32 vCPUs (AMD EPYC).", "rev-vdW-DF2 single point on a slab in our DFT code, with a search for lower electronic states (218 atoms): 794 s on 60 vCPUs (AMD EPYC).", "rev-vdW-DF2 force constants of an adsorbate by finite differences in our DFT code, 2 runs (218 atoms): 1,924 to 3,216 s each on 16 vCPUs (Intel Xeon)."]}